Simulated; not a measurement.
{"formula": "SrMgSn", "space_group": "Pnma", "property": "electric field gradients and quadrupole couplings", "method": {"name": "r²SCAN", "program": "dft", "known_error": "In our tests on 74 crystals, 83 quadrupole couplings of various elements lay typically 10% from the measured ones, and within 25% four times in five, though small ones can be far off."}, "notes": ["The gradients are for atoms at rest. Vzz is the tensor's principal value of largest size. A coupling is the size of eQVzz/h, for the isotope's tabulated quadrupole moment Q (Stone, IAEA, INDC(NDS)-0833, 2021).", "Spin–orbit coupling is left out, which can move the gradients at and beside Sn. In our tests it moved some heavy elements' by next to nothing, and Bi's in Bi₂Se₃ by over half."], "caution": "The crystal's structure or ground state is in some doubt; see the notes after the results.", "structure": {"cell": {"a": 8.207, "b": 4.887, "c": 8.863}, "sites": [["Sr", "4c", 0.011, 0.25, 0.1892], ["Mg", "4c", 0.1469, 0.25, 0.5674], ["Sn", "4c", 0.2788, 0.25, 0.8929]], "relaxed_in": "r²SCAN", "starting_structure": "a measured one from the Crystallography Open Database"}, "values": {"sites": {"Sr": {"Vzz_1e21_V_per_m2": 2.58, "asymmetry": 0.2, "isotope": "87Sr", "quadrupole_coupling_size_MHz": 19.0, "highest_NQR_line_MHz": 3.16}, "Mg": {"Vzz_1e21_V_per_m2": 0.51, "asymmetry": 0.17, "Vzz_axis": "at 82° to its shortest bond (to Sn)", "isotope": "25Mg", "quadrupole_coupling_size_MHz": 2.45, "highest_NQR_line_MHz": 0.731}, "Sn": {"Vzz_1e21_V_per_m2": 7.52, "asymmetry": 0.47}}}, "ground_state": {"method": "r²SCAN", "program": "dft", "energy_above_hull_meV_per_atom": 0, "magnetic_order": "none"}, "notes_on_the_results": {"notes": ["The remaining notes are on the crystal's structure and ground state.", "The ground state's bands, in r²SCAN, touch or overlap only slightly, and that functional can close a real gap."]}, "run_times": {"this_property": ["r²SCAN single point with electric field gradients (12 atoms, 108 k-points): 12 s on 4 vCPUs (Intel Xeon)."]}}